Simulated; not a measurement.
{"formula": "Ge2ON2", "space_group": "Cmc2_1", "property": "point defect", "of": {"defect": "interstitial H"}, "method": {"name": "r²SCAN supercell at one k-point, searched from several starting structures in PBEsol, corrected for its size, and set against HSE06's band edges", "program": "VASP 6.6.1, with our DFT code for the band edges and the permittivity, and pydefect 0.10.1 for the correction", "known_error": "Hydrogen's levels were 0.07 eV from measured ones on average in eight semiconductors, though in wide gaps it came out deep where a shallow state is also seen; formation energies were 0.5 eV off for Schottky and Frenkel pairs, nearly all in halides, and a like calculation of neutral oxygen vacancies was 0.8 eV off."}, "notes": ["Charges from +1 to −1 were calculated, in a supercell of 60 atoms whose images lie 9.8 Å apart. There, at one mean-value k-point, away from Γ, VASP relaxed eleven defect structures with PBEsol, and then, with r²SCAN, the best at each charge that the defect held. A relaxation stops, often at its first step in the second functional, once it is predicted to gain under 4 meV more in the first or 8 meV in the second, and that gain is counted. One that runs out of steps may have up to 50 meV left. The size correction (after Kumagai and Oba) uses a static permittivity of 6.6 to 7.6 by axis.", "Only its likeliest places were calculated, so a lower one may have been missed. Only the nearest neighbours are listed, so longer bonds may be left out. HSE06 often makes so wide a gap too narrow, by a few tenths of an eV or, in the widest, by over 2 eV, so levels may lie further from one edge or both than is given, and one just inside the true gap may be missed. The edges' error also passes into the formation energies of charged states, and of those with a shallow or localised carrier.", "The remaining notes are on the crystal's structure and ground state.", "The gap in r²SCAN is typically 20 to 30% too narrow, by our tests."], "caution": "The crystal's structure or ground state is in some doubt; see the notes after the results.", "structure": {"cell": {"a": 9.33, "b": 5.775, "c": 5.124}, "sites": [["Ge", "8b", 0.1751, 0.1542, 0], ["O", "4a", 0, 0.2404, 0.0817], ["N", "8b", 0.2083, 0.1283, 0.6508]], "relaxed_in": "r²SCAN", "starting_structure": "a measured one from the Crystallography Open Database"}, "values": {"host_band_gap_eV": 4.43, "stable_charges": [1, -1], "transition_levels": [{"charges": "+1/-1", "above_valence_band_eV": 3.72, "below_conduction_band_eV": 0.71}], "formation_energy_with_fermi_level_at_valence_band_top_eV": {"+1": -1.8, "-1": 5.64}, "formation_energy_with_fermi_level_in_mid_gap_eV": 0.41, "growth_for_these_energies": {"favours_the_defect": "most", "chemical_potentials_from_elements_at_0_K_eV": {"H": -0.71}, "in_equilibrium_with": ["H₂ gas at 1000 K and 1 bar"]}}, "ground_state": {"method": "r²SCAN", "program": "our DFT code", "energy_above_hull_meV_per_atom": 4, "magnetic_order": "none"}, "notes_on_the_results": {"notes": ["Aligned by the mean electrostatic potential, HSE06's valence-band top lies 0.64 eV below r²SCAN's, and its conduction-band bottom 0.34 eV above r²SCAN's, whose gap is 3.45 eV with the supercell's settings. Unless it is said below, a deep level stays put while those edges move, so its depth changes by that edge's shift.", "The level (+1/−1) takes more than one electron at once (negative U), and there the charge 0 lies 0.48 eV higher with its electron self-trapped (and its self-interaction taken out).", "At a charge of +1, it has 1 N at 1.06 Å. At a charge of −1, it has 1 Ge at 1.57 Å, and one O atom has moved 0.7 Å away from it.", "The following capture's numbers are only for information, and aren't settled, since one of its two states is never stable. At a charge of 0 the defect can capture a hole from the valence-band top, which frees 4.20 eV. The atoms then move, by 3.8 amu^½ Å in mass-weighted distance, and give 1.77 eV to phonons, so the emission peaks at 2.43 eV. Of that relaxation, 0.25 eV is the correction for the cell's size, mostly for the ions' polarisation beyond it. The motion and its forces are only those within the cell. By the forces that set off that motion, the phonons' mean energy is 60 meV, and so the Huang–Rhys factor is 29. That makes the band 0.77 eV wide at half its height in the cold, and 0.85 eV at 300 K. The two states' parabolas cross 0.83 eV up, which is the classical barrier to capture without light. Any error in HSE06's gap passes into these energies. This capture is at the level (+1/0), 4.20 eV above the valence-band top and 0.24 eV below the conduction-band bottom. That isn't among the levels above, since the state at a charge of 0 misses being stable by 0.48 eV where it comes nearest. In that state the electron traps itself. 36% of its orbital is on one Ge, with 24% in all on two N and 17% on one O nearby. The Ge's bond to O, of 1.76 Å, lengthens by 0.09 Å, and its 3 bonds to N, of 1.82 to 1.94 Å, lengthen by between 0.07 and 0.29 Å. At one O, the angle between its two bonds closes from 134° to 115°.", "With the Fermi level at the valence-band top, the formation energy is 2.40 eV at a charge of 0. By these runs that charge is never stable.", "H₂ is taken as no richer than at 1000 K and 1 bar, and all else is at 0 K. Steam and hydrogen's other gaseous compounds are counted only as solids at 0 K, so in a crystal that hydrogen reduces easily the true formation energy is higher. With the Fermi level less than 1.80 eV above the valence-band top its energy is below zero, so it would form until it had pushed the Fermi level back.", "The remaining notes are on the crystal's structure and ground state.", "Only estimates put some other structures of this formula higher, so one may still be lower. They rest partly on a stored DFT result in VASP's r²SCAN, shifted by a fit to the scale of our DFT code's r²SCAN, and partly on structures that a learned potential relaxed, and DFT didn't."]}, "run_times": {"this_property": ["Our DFT code, r²SCAN single point (10 atoms, 72 k-points): 11 s on 4 vCPUs (AMD EPYC).", "Our DFT code, HSE06 single point with band energies (10 atoms, 48 k-points, bands at 2 k-points): 41 s on 16 vCPUs (AMD EPYC).", "Our DFT code, r²SCAN single point with band energies (10 atoms, 180 k-points, bands at 4 k-points): 15 s on 4 vCPUs (AMD EPYC).", "Our DFT code, r²SCAN DFPT Γ-point phonons, permittivity and Born charges with their ground state (10 atoms, 72 k-points, further k-points of its own for the field's response): 11 s on 16 vCPUs (AMD EPYC).", "pydefect, finite-size charge corrections, 14 runs: 2 to 4 s each on 4 vCPUs, summing to 33 s.", "Its runs, timed or not, include those on the perfect crystal, and any on an element, but not those behind its hull of competing phases."]}}